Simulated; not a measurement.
{"formula": "CrZn2Ga", "space_group": "P4/mmm", "property": "altermagnetism and spin splitting", "method": {"name": "r²SCAN", "program": "dft", "known_error": "Its classing of a given order agreed with a second analysis for all 137 antiferromagnets in our tests, so it is as sure as the calculated order and structure."}, "notes": ["In the calculated order, spins are opposed in half of the Cr–Cr pairs at 3.83 Å and in all at 3.91 Å. The real crystal's pattern can be another.", "The remaining notes are on the crystal's structure and ground state.", "r²SCAN puts the magnetic metals Cr, Fe and Co too low in energy beside many of their compounds, so one that has been made can seem unstable, most of all where that element is among its competing phases.", "r²SCAN can give a metal moments that are too large, or that the real one lacks, and can choose the wrong order."], "caution": "The crystal's structure or ground state is in some doubt; see the notes after the results.", "structure": {"cell": {"a": 3.828, "c": 3.908}, "sites": [["Cr", "1a", 0, 0, 0], ["Zn", "2e", 0, 0.5, 0.5], ["Ga", "1c", 0.5, 0.5, 0]], "relaxed_in": "r²SCAN", "starting_structure": "a calculated one from the Alexandria database"}, "values": {"is_altermagnet": false, "largest_spin_moment_within_a_sphere_μB": 3.25}, "ground_state": {"method": "r²SCAN", "program": "dft", "energy_above_hull_meV_per_atom": 37, "magnetic_order": "antiferromagnetic"}, "notes_on_the_results": {"notes": ["It isn't an altermagnet, since a translation takes one spin's atoms to the other's, which makes the two spins' bands the same at every k-point. None of the orders that were searched is one.", "The remaining notes are on the crystal's structure and ground state.", "In its magnetic order, a distortion strains the crystal by up to 0.3%, which is averaged out in the structure that is given."]}}